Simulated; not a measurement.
{"formula": "Lu3TaO7", "space_group": "C222_1", "property": "refractive index and optical absorption", "method": {"name": "r²SCAN by independent particles, moved to HSE06's gap, without excitons, local fields, phonons or spin–orbit coupling", "program": "dft", "known_error": "In our tests on 54 crystals with direct gaps over 1.2 eV, it missed the refractive index measured below the gap by 3% on average, while Abbe numbers were about a quarter too high, and absorption near the edge was often only half the measured."}, "notes": ["r²SCAN puts lutetium's filled 4f level too high, so it may form the valence top here or mix into it, where a real crystal's doesn't.", "The onsets share the error of HSE06's gap. In our tests on 35 oxides of early transition metals to which it gave over 4 eV, HSE06's gap was always wider than the measured one, mostly an edge of absorption, by 1.0 eV on average.", "Coordinates of k are in the reciprocal axes of the conventional cell.", "The remaining notes are on the crystal's structure and ground state.", "In a wide-gap oxide of Ti, V, Nb, Ta, Mo or W, the gap in r²SCAN is typically 0 to 15% below the measured edge of absorption, by our tests.", "With spin–orbit coupling a gap in r²SCAN is usually too narrow, so it needn't be nearer the real one than the gap without."], "caution": "Some of these results are doubtful; see the notes after them.", "structure": {"cell": {"a": 7.437, "b": 10.325, "c": 7.306}, "sites": [["Lu", "4a", 0.0393, 0, 0], ["Lu", "8c", 0.2321, 0.2675, 0.7595], ["Ta", "4a", 0.5028, 0, 0], ["O", "4b", 0, 0.1291, 0.25], ["O", "4b", 0, 0.5727, 0.25], ["O", "4b", 0, 0.8596, 0.25], ["O", "8c", 0.1794, 0.3698, 0.0477], ["O", "8c", 0.2075, 0.3763, 0.475]], "relaxed_in": "r²SCAN", "starting_structure": "a calculated one from the Materials Project"}, "values": {"refractive_index_at_long_wavelengths": 2.02, "electronic_permittivity": 4.06, "refractive_index_at_589_nm": 2.05, "refractive_index_at_589_nm_by_polarisation": {"along a": 2.07, "along b": 2.07, "along c": 2.01}, "birefringence_at_long_wavelengths": 0.06, "birefringence_at_589_nm": 0.066, "abbe_number": 43, "onset_of_direct_absorption_at_1_per_μm_eV": 5.33, "onset_above_band_gap_eV": 0.29, "onset_of_direct_absorption_at_10_per_μm_eV": 5.97, "direct_absorption_at_589_nm_per_μm": 0, "efficiency_of_an_ideal_solar_cell_0.5_μm_thick_by_direct_absorption_percent": 0.0}, "ground_state": {"method": "r²SCAN", "program": "dft", "energy_above_hull_meV_per_atom": 14, "magnetic_order": "none"}, "notes_on_the_results": {"notes": ["Every transition is moved up by 1.24 eV, which makes the least direct gap 5.19 eV, as in HSE06. The band gap in HSE06 is 5.05 eV, and without phonons nothing is absorbed between the two.", "The transition across r²SCAN's least direct gap, at the zone-boundary point k = (0, 1, 0), is forbidden or nearly so: its Kane energy 2|p|²/m is under 0.01 eV. The first transition at that point whose mean Kane energy is 1 eV or more lies 2.07 eV higher.", "The polarisations' onsets lie close together: their spread, from where one reaches 1 per μm to where all do, is 0.03 eV.", "Spin–orbit coupling, which is left out, narrows the least direct gap by 0.05 eV, and may move the onsets by as much.", "The remaining notes are on the crystal's structure and ground state.", "Another structure of this formula, one built by analogy with a form of Er₃TaO₇, in space group P-1, lies 6 meV per atom below the crystal."]}, "run_times": {"this_property": ["HSE06 single point with band energies (22 atoms, 3×3×3 k-mesh, bands at 2 k-points): 41 s on 16 vCPUs (AMD EPYC).", "r²SCAN single point with independent-particle optics, 2 runs (22 atoms, 60 k-points): 52 s (1 k-point for the optics, 77 empty bands) and 8.4 min (103 empty bands) on 4 vCPUs (AMD EPYC).", "Together these used 48 vCPU-minutes."]}}